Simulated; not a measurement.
{"formula": "Zn3BeTe4", "space_group": "I-42m", "property": "Seebeck coefficient against doping and temperature", "of": {"carriers": "electrons"}, "method": {"name": "Boltzmann equation at a constant relaxation time, on HSE06's bands with spin–orbit coupling", "program": "The DFT code and BoltzTraP2 26.3.1", "known_error": "In our only tests with gaps over 1 eV in r²SCAN, on three oxides and TiCoSb, whose gaps reach 2.2 eV, it fell short of all 14 measured coefficients, typically by a third. Our tests had bands that were fitted to HSE06's levels at fewer k-points."}, "notes": ["Each mass is that of one parabolic band with as many electrons and the same conductivity or Seebeck coefficient.", "The values without an axis are for grains of all orientations side by side.", "While one sign of carrier conducts, the coefficient depends on how the relaxation time changes with energy, and not on its length. The second set of values has scattering in proportion to the density of states, which in doped crystals missed measurements by more, nearly always falling short, and sometimes had the wrong sign.", "Doping only moves the Fermi level in the static crystal's bands, which is crude at 10²¹ per cm³. Phonon drag and polarons are left out, and whether the crystal can be so doped or so heated isn't calculated.", "The remaining notes are on the crystal's structure and ground state.", "The gap in r²SCAN+rVV10 is typically 20 to 30% too narrow, by our tests.", "With spin–orbit coupling a gap in r²SCAN+rVV10 is usually too narrow, so it needn't be nearer the real one than the gap without."], "caution": "Some of these results are doubtful; see the notes after them.", "values": {"net_doping_per_cm3": [1e+18, 1e+19, 1e+20, 1e+21], "seebeck_coefficient_microvolt_per_K": {"300 K": [-466, -283, -145, -58], "600 K": [-622, -426, -246, -109], "900 K": [-701, -504, -312, -148]}, "seebeck_coefficient_with_scattering_by_density_of_states_microvolt_per_K": {"300 K": [-339, -154, -53, -27], "600 K": [-484, -290, -129, -53], "900 K": [-575, -378, -197, -80]}, "seebeck_coefficient_by_axis_microvolt_per_K": {"a": {"300 K": [-475, -290, -147, -60], "600 K": [-626, -430, -249, -111], "900 K": [-704, -507, -315, -149]}, "c": {"300 K": [-447, -265, -139, -52], "600 K": [-610, -415, -238, -103], "900 K": [-692, -494, -304, -143]}}, "conductivity_over_relaxation_time_1e18_per_ohm_m_s": {"300 K": [0.097, 0.94, 8.1, 65], "600 K": [0.078, 0.78, 7.4, 64], "900 K": [0.07, 0.69, 6.8, 61]}, "conductivity_over_relaxation_time_by_axis_1e18_per_ohm_m_s": {"a": {"300 K": [0.1, 1.0, 9.0, 74], "600 K": [0.086, 0.86, 8.2, 72], "900 K": [0.078, 0.78, 7.6, 70]}, "c": {"300 K": [0.088, 0.83, 6.4, 48], "600 K": [0.063, 0.62, 5.7, 46], "900 K": [0.053, 0.53, 5.1, 44]}}, "fermi_level_above_the_conduction_band_bottom_eV": {"300 K": [-0.06, 0.0, 0.09, 0.25], "600 K": [-0.21, -0.09, 0.04, 0.24], "900 K": [-0.39, -0.21, -0.03, 0.21]}, "conductivity_mass_in_electron_masses": {"300 K": [0.29, 0.3, 0.35, 0.43], "600 K": [0.36, 0.36, 0.38, 0.44], "900 K": [0.41, 0.41, 0.41, 0.46]}, "seebeck_mass_in_electron_masses": {"300 K": [0.81, 0.89, 1.2, 2.0], "600 K": [1.4, 1.4, 1.5, 2.0], "900 K": [1.7, 1.7, 1.7, 2.0]}, "highest_power_factor_over_relaxation_time_1e10_W_per_m_K2_s": {"300 K": 22, "600 K": 76, "900 K": 130}, "doping_at_that_power_factor_per_cm3": {"300 K": 7e+20, "600 K": 1e+21, "900 K": 1e+21}, "seebeck_coefficient_at_that_power_factor_microvolt_per_K": {"300 K": -68, "600 K": -109, "900 K": -148}, "with_a_coefficient_of_at_least_100_microvolt_per_K": {"highest_power_factor_over_relaxation_time_1e10_W_per_m_K2_s": {"300 K": 21}, "doping_at_that_power_factor_per_cm3": {"300 K": 3e+20}, "seebeck_coefficient_at_that_power_factor_microvolt_per_K": {"300 K": -101}}, "gap_of_these_bands_eV": 2.49}, "structure": {"cell": {"a": 5.972, "c": 11.918}, "sites": [["Zn", "2a", 0, 0, 0], ["Zn", "4d", 0, 0.5, 0.25], ["Be", "2b", 0, 0, 0.5], ["Te", "8i", 0.2368, 0.2368, 0.3802]], "relaxed_in": "r²SCAN+rVV10", "starting_structure": "a calculated one from the Alexandria database"}, "ground_state": {"method": "r²SCAN+rVV10", "program": "dft", "energy_above_hull_meV_per_atom": 6, "magnetic_order": "none"}, "notes_on_the_results": {"notes": ["HSE06's levels were calculated at every k-point. A rough fit to them, from r²SCAN's bands, served only to choose the first of those k-points.", "The bands have a gap of 2.49 eV, against a gap of 2.04 eV in r²SCAN with spin–orbit coupling.", "Within 0.3 eV of their bottom, the conduction bands have minima at the zone-boundary point k = (0.5, 0.5, 0) (2 valleys), at Γ (one valley, 0.04 eV higher), at the zone-boundary point k = (0, 0, 1) (one valley, 0.05 eV higher), at a point near k = (0, 0, 0.31) (2 valleys, 0.06 eV higher) and further off at other points. Here k is in the reciprocal axes of the conventional cell. Valleys with a barrier of under 15 meV between them count as one. Where two bands cross, the interpolation can make the crossing look like a valley.", "The sums count the calculated bands' states within 1.2 eV of the band edges, with BoltzTraP2's limit on the Fermi function's argument (fd._FD_XMAX) set to 60. For the second set, our script finds the mean squared velocity at each energy in bins of 0.005 meV, on up to eight randomly shifted k-meshes.", "BoltzTraP2 interpolated the bands from 284 k-points that symmetry leaves distinct, and misses further points near the edges by about 1 meV. As a check, the sums were repeated with those further points in the interpolation, with other random shifts. That changes the given tables of Seebeck coefficients and conductivities by 1% or less, with a coefficient's size taken as at least 86 μV/K and at most 500.", "The highest power factor is sought among the dopings of 10¹⁷ to 10²¹ per cm³ that give the coefficient the carriers' own sign, and leave the Fermi level within 0.5 eV of the gap. At 600 and 900 K it is still rising at one of those limits. At 300 K its coefficient is under 100 μV/K in size, so the carriers' own conduction of heat would leave a poor thermoelectric."]}, "run_times": {"this_property": ["r²SCAN single point, 2 runs (8 atoms): 8 s (200 k-points) and 13 s (75 k-points) on 4 vCPUs.", "r²SCAN single point with band energies, 2 runs (8 atoms, 75 k-points): 8 s (bands at 25 k-points) and 21 s (bands at 49 k-points) on 4 vCPUs.", "r²SCAN+SOC single point with band energies, 5 runs (8 atoms, 75 k-points): from 8 s (bands at 17 k-points) to 42 s (bands at 21 k-points) on 16 vCPUs, summing to 2.2 min.", "r²SCAN+SOC single point with band energies, 2 runs (8 atoms, 75 k-points): 19 s (bands at 5 k-points) and 25 s (bands at 9 k-points) on 4 vCPUs (AMD EPYC).", "Gaussian-process model of a hybrid's correction to the bands, 4 runs: 1 to 3 s each on 4 vCPUs (AMD EPYC), summing to 8 s.", "HSE06+SOC single point with band energies, 3 runs (8 atoms, 16 k-points, light settings): from 1.9 min to 2.6 min (both of those: bands at 18 k-points) on 16 vCPUs (AMD EPYC), summing to 6.6 min.", "HSE06+SOC single point with band energies, 5 runs (8 atoms, 16 k-points, light settings): from 2.2 min (bands at 8 k-points) to 24 min (bands at 140 k-points) on 16 vCPUs (Intel Xeon), summing to 57 min.", "BoltzTraP2, band interpolation and Boltzmann transport, 2 runs (8 atoms, 18 bands): 38 s (284 irreducible k-points) and 74 s (320 irreducible k-points) on 4 vCPUs (AMD EPYC).", "BoltzTraP2, band interpolation and search for valleys (8 atoms, 18 bands, 284 irreducible k-points): 22 s on 4 vCPUs (AMD EPYC).", "Together these used 18 vCPU-hours."]}}